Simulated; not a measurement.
{"formula": "ScCoPdIn", "space_group": "F-43m", "property": "relaxed structure and formation energy", "method": {"name": "r²SCAN", "program": "dft", "known_error": "On magnetic metals in our tests, it missed measured formation enthalpies by 0.08 eV per atom and volumes by 2% on average. Its competing phases and elements may have used any of our builds. Put on one zero, their energies agreed within 0.13 meV per atom in nine of ten, but about one magnetic run in fifty ended in another state."}, "notes": ["A learned potential took the relaxation's first steps, and DFT finished it. No distortion of lower symmetry was looked for, except any that an order of spins or orbitals brings, so the crystal may be unstable against one.", "The hull is built from a list of measured and predicted phases of these elements, in the same method. Most of those were relaxed by a learned potential and then loosely by DFT, which in a few left the potential's cell as it was.", "In our tests the cohesive energies of 22 transition metals missed by 0.4 eV per atom on average, and a compound carries its elements' errors in proportion.", "The states at the Fermi level are averaged over about 0.1 eV.", "Our list of phases has no other structure of this formula, so none was compared.", "r²SCAN puts the magnetic metals Cr, Fe and Co too low in energy beside many of their compounds, so one that has been made can seem unstable, most of all where that element is among its competing phases. In our tests, the formation energies of CoSb, Co₂P, Zr₂Co, HfCo₂, FeGe, FeSi and Cr₃Si lay about 0.1 to 0.2 eV per atom above measured ones, but those of Pt's alloys with Cr or Fe (CrPt₃, FePt, FePt₃ and Fe₃Pt) lay about as far below.", "r²SCAN can give a metal moments that are too large, or that the real one lacks, and can choose the wrong order."], "values": {"formation_energy_eV_per_atom": -0.569, "energy_above_hull_meV_per_atom": 42, "cohesive_energy_eV_per_atom": 4.38, "band_gap_eV": 0.0, "states_at_fermi_level_per_eV_per_atom": 0.33, "unenhanced_sommerfeld_coefficient_mJ_per_K2_per_mol_of_atoms": 0.78, "density_g_per_cm3": 8.16, "volume_Å3_per_atom": 16.54, "magnetic_order": "antiferromagnetic", "kind_of_order_is_decided_in_this_method": true, "net_moment_μB_per_formula_unit": 0.0, "dimensions_of_bonding": 3, "is_polar": false, "nearest_neighbours_Å": {"Co–In": 2.78, "Sc–Co": 2.78, "Sc–Pd": 2.78}, "neighbours": {"Sc": "4 Pd at 2.78 Å, 4 Co at 2.78 Å and 6 In at 3.21 Å", "Co": "4 Sc at 2.78 Å, 4 In at 2.78 Å and 6 Pd at 3.21 Å", "Pd": "4 Sc at 2.78 Å, 4 In at 2.78 Å and 6 Co at 3.21 Å", "In": "4 Co at 2.78 Å, 4 Pd at 2.78 Å and 6 Sc at 3.21 Å"}, "lowest_mixture_of_other_formulas": [{"formula": "ScPdIn", "space_group": "P-62m", "share_of_atoms": 0.75, "formation_energy_eV_per_atom": -0.814, "structure_is_by_analogy": true}, {"formula": "Co", "share_of_atoms": 0.25}], "energy_above_that_mixture_meV_per_atom": 42}, "structure": {"cell": {"a": 6.421}, "sites": [["Sc", "4a", 0, 0, 0], ["Co", "4c", 0.25, 0.25, 0.25], ["Pd", "4d", 0.75, 0.75, 0.75], ["In", "4b", 0.5, 0.5, 0.5]], "relaxed_in": "r²SCAN", "before_relaxation": {"source": "a calculated one from the Open Quantum Materials Database", "space_group": "F-43m", "cell": {"a": 6.42}, "sites": [["Sc", "4a", 0, 0, 0], ["Co", "4c", 0.25, 0.25, 0.25], ["Pd", "4d", 0.75, 0.75, 0.75], ["In", "4b", 0.5, 0.5, 0.5]]}}, "notes_on_the_results": {"notes": ["The formation energy is relative to hcp Sc (ferromagnetic in r²SCAN, unlike the real metal; the moments lower that metal by about 40 meV per Sc atom), ferromagnetic fcc Co (lower in r²SCAN than its usual form), fcc Pd (ferromagnetic in r²SCAN, unlike the real metal; the moments lower that metal by about 10 meV per Pd atom) and tetragonal In."]}, "run_times": {"relaxation_and_ground_state": ["The learned potential PET-OMat, first guess at the structure, which DFT may not use (4 atoms): 9 s on 4 vCPUs (Intel Xeon).", "r²SCAN single point, 8 runs: from 5 s (4 atoms, 9×9×9 k-mesh, light settings) to 43 s (8 atoms, 640 k-points, spin-polarised) on 4 vCPUs (AMD EPYC), summing to 2.3 min.", "r²SCAN single point (16 atoms, 216 k-points, spin-polarised, light settings): 21 s on 16 vCPUs (AMD EPYC).", "r²SCAN relaxation (4 atoms, 8×8×8 k-mesh, spin-polarised, 4 steps): 13 s on 4 vCPUs (AMD EPYC).", "r²SCAN relaxation, 2 runs (spin-polarised, 4 steps): 10 s (4 atoms, 15×15×15 k-mesh) and 21 s (8 atoms, 640 k-points) on 16 vCPUs.", "r²SCAN single point with band energies (8 atoms, 640 k-points, bands at 160 k-points, spin-polarised): 16 s on 16 vCPUs (AMD EPYC).", "Together these used 29 vCPU-minutes."]}}